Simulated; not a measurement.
{"formula": "La3AlTiSe7", "space_group": "P6_3", "property": "relaxed structure and formation energy", "method": {"name": "r²SCAN+rVV10", "program": "dft"}, "notes": ["A learned potential took the relaxation's first steps, and DFT finished it. No distortion of lower symmetry was looked for, except any that an order of spins or orbitals brings, so the crystal may be unstable against one.", "The hull is built from a list of measured and predicted phases of these elements, in the same method. Most of those were relaxed by a learned potential and then loosely by DFT, which in a few left the potential's cell as it was.", "In our tests the cohesive energies of 22 transition metals missed by 0.4 eV per atom on average, and a compound carries its elements' errors in proportion.", "A label such as Se1 counts that element's sites, in the structure's order.", "r²SCAN+rVV10 can choose the wrong magnetic order, or give one to a crystal that really has none."], "caution": "Some of these results are doubtful; see the notes after them.", "values": {"formation_energy_eV_per_atom": -1.934, "energy_above_hull_meV_per_atom": 0, "cohesive_energy_eV_per_atom": 5.29, "band_gap_eV": 0.27, "gap_is_direct": false, "least_direct_gap_eV": 0.33, "density_g_per_cm3": 5.63, "volume_Å3_per_atom": 25.67, "magnetic_order": "ferromagnetic", "kind_of_order_is_decided_in_this_method": false, "net_moment_μB_per_formula_unit": 2.0, "dimensions_of_bonding": 3, "is_polar": true, "nearest_neighbours_Å": {"Al–Se": 2.36, "Ti–Se": 2.68, "La–Se": 3.0}, "neighbours": {"La": "7 Se at 3.00 to 3.29 Å and 1 Ti at 3.61 Å [2 more Se at 4.00 to 4.06 Å]", "Al": "4 Se (1 at 2.36 and 3 at 2.38 Å) [AlSe₄ tetrahedron, angles 106 to 112°]", "Ti": "6 Se (3 at 2.68 and 3 at 2.69 Å), 2 Ti at 3.29 Å and 3 La at 3.61 Å [TiSe₆ octahedron, angles 86 to 93°]", "Se1": "1 Al at 2.36 Å and 3 La at 3.00 Å", "Se2": "1 Al at 2.38 Å and 3 La (1 at 3.02, 1 at 3.10 and 1 at 3.29 Å)", "Se3": "2 Ti at 2.68 and 2.69 Å (75° apart) and 3 La (1 at 3.01, 1 at 3.05 and 1 at 3.07 Å)"}, "shortest_distances_of_other_pairs_Å": {"La–Al": 3.8}, "lowest_mixture_of_other_formulas": [{"formula": "La9Al5Se21", "space_group": "R3", "share_of_atoms": 0.483, "formation_energy_eV_per_atom": -1.901, "structure_is_from": "the Materials Project"}, {"formula": "La2Se3", "space_group": "Pnma", "share_of_atoms": 0.314, "formation_energy_eV_per_atom": -2.356, "structure_is_by_analogy": true}, {"formula": "Ti3Se4", "space_group": "P6_3/m", "share_of_atoms": 0.183, "formation_energy_eV_per_atom": -1.373, "structure_is_from": "the Materials Project"}, {"formula": "TiAl3", "space_group": "I4/mmm", "share_of_atoms": 0.019, "formation_energy_eV_per_atom": -0.441}], "energy_above_that_mixture_meV_per_atom": -15}, "structure": {"cell": {"a": 10.405, "c": 6.571}, "sites": [["La", "6c", 0.1603, 0.3776, 0], ["Al", "2b", "1/3", "2/3", 0.419], ["Ti", "2a", 0, 0, 0.3238], ["Se", "2b", "1/3", "2/3", 0.7788], ["Se", "6c", 0.0897, 0.5639, 0.2805], ["Se", "6c", 0.1016, 0.2351, 0.5757]], "relaxed_in": "r²SCAN+rVV10", "before_relaxation": {"source": "a guess, made by putting other elements into another crystal's structure, and relaxing or resizing it with learned potentials", "space_group": "P3", "cell": {"a": 10.622, "c": 6.369}, "sites": [["La", "3d", 0.0424, 0.4823, 0], ["La", "3d", 0.2893, 0.1841, 0.5028], ["Al", "1a", 0, 0, 0.0854], ["Al", "1b", "1/3", "2/3", 0.5824], ["Ti", "1c", "2/3", "1/3", 0.2215], ["Ti", "1c", "2/3", "1/3", 0.6796], ["Se", "1a", 0, 0, 0.7173], ["Se", "1b", "1/3", "2/3", 0.2145], ["Se", "3d", 0.0913, 0.238, 0.2262], ["Se", "3d", 0.187, 0.7581, 0.7253], ["Se", "3d", 0.4402, 0.2423, 0.9459], ["Se", "3d", 0.5267, 0.0991, 0.4466]]}}, "notes_on_the_results": {"notes": ["The crystal's relaxation began in space group P3 with 24 atoms in the primitive cell, and ended within 0.03 Å of the higher symmetry of space group P6_3.", "Through its 7 Se, La shares a face with 1 Ti, edges with 4 La, 1 Al and 1 Ti, and corners with 6 La, 2 Al and 1 Ti. Through its 4 Se, Al shares edges with 3 La, and corners with 6 La. Through its 6 Se, Ti shares faces with 3 La and 2 Ti, edges with 3 La, and corners with 3 La.", "The formation energy is relative to double hcp La, fcc Al, ω-Ti (lower in r²SCAN+rVV10 than its usual form) and trigonal Se.", "No other structure of this formula was found to lie lower.", "The magnetic order is undecided, since the lowest states are too close to rank with confidence.", "The starting structure's symmetry leaves electrons in a partly filled degenerate level, so strains that split it were tried too, and led to this state.", "A distortion to a lower symmetry strains the crystal by up to 0.5% and shifts atoms by up to 0.05 Å, which is averaged out in the structure that is given. Before that averaging, Ti has 6 Se (2 at 2.67, 3 at 2.69 and 1 at 2.70 Å).", "The band gap is indirect, from a point near k = (0.48, 0.03, 0.39) to a point near k = (0, 0, 0.31). Both edges of the gap belong to the majority spin. The least direct gap within one spin lies at a point near k = (0.22, 0.19, 0.35). Here k is in the reciprocal axes of the conventional cell.", "Calculated moments can open a gap as narrow as this crystal's in one that is really a metal, as r²SCAN's do in TaSe₂, though a real gap may also be wider."], "on_the_method": {"known_error": "On compounds with a large volume per atom in our tests, it missed measured formation enthalpies by 0.06 eV per atom and volumes by 1.7% on average. Its competing phases and elements may have used any of our builds. Put on one zero, their energies agreed within 0.13 meV per atom in nine of ten, but about one magnetic run in fifty ended in another state."}}, "run_times": {"relaxation_and_ground_state": ["The learned potential PET-MAD, first guess at the structure, which DFT may not use (24 atoms): 21 s on 4 vCPUs (AMD EPYC).", "r²SCAN+rVV10 single point, 26 runs: from 13 s (24 atoms, 96 k-points, light settings) to 3.1 min (48 atoms, 48 k-points, spin-polarised) on 16 vCPUs, summing to 25 min.", "r²SCAN+rVV10 relaxation, 9 runs (spin-polarised): from 45 s (48 atoms, 18 k-points, 2 steps) to 7.7 min (48 atoms, 3×3×3 k-mesh, 6 steps) on 16 vCPUs, summing to 31 min.", "r²SCAN+rVV10 single point (48 atoms, 48 k-points, spin-polarised, light settings): 4.8 min on 16 vCPUs (AMD EPYC).", "r²SCAN+rVV10 single point with band energies, 3 runs (24 atoms, 72 k-points, spin-polarised): from 93 s (bands at 38 k-points) to 2.8 min (bands at 93 k-points) on 16 vCPUs (AMD EPYC), summing to 6.2 min.", "Together these used 18 vCPU-hours."]}}